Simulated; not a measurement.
{"formula": "LiTlP2O7", "space_group": "P2_1", "property": "electric field gradients and quadrupole couplings", "method": {"name": "r²SCAN", "program": "dft", "known_error": "In our tests on 74 crystals, 83 quadrupole couplings of various elements lay typically 10% from the measured ones, and within 25% four times in five, though small ones can be far off."}, "notes": ["The gradients are for atoms at rest. Vzz is the tensor's principal value of largest size. A coupling is the size of eQVzz/h, for the isotope's tabulated quadrupole moment Q (Stone, IAEA, INDC(NDS)-0833, 2021). A site's number counts its element's sites in the structure's order.", "Spin–orbit coupling is left out, which can move the gradients at and beside Tl. In our tests it moved some heavy elements' by next to nothing, and Bi's in Bi₂Se₃ by over half.", "We haven't compared a gradient at Tl with measurement, so the known error doesn't cover it.", "The remaining notes are on the crystal's structure and ground state.", "The gap in r²SCAN is typically 20 to 30% too narrow, by our tests."], "caution": "Some of these results are doubtful; see the notes after them.", "values": {"sites": {"Li": {"Vzz_1e21_V_per_m2": 0.136, "asymmetry": 0.75, "Vzz_axis": "at 60° to its shortest bond (to O)", "isotope": "7Li", "quadrupole_coupling_size_MHz": 0.131, "highest_NQR_line_MHz": 0.072}, "Tl": {"Vzz_1e21_V_per_m2": 7.41, "asymmetry": 0.86}, "P1": {"Vzz_1e21_V_per_m2": 5.25, "asymmetry": 0.2}, "P2": {"Vzz_1e21_V_per_m2": 5.44, "asymmetry": 0.15}, "O1": {"Vzz_1e21_V_per_m2": 9.39, "asymmetry": 0.55, "isotope": "17O", "quadrupole_coupling_size_MHz": 5.81, "highest_NQR_line_MHz": 1.66}, "O2": {"Vzz_1e21_V_per_m2": 10.7, "asymmetry": 0.52, "isotope": "17O", "quadrupole_coupling_size_MHz": 6.61, "highest_NQR_line_MHz": 1.89}, "O3": {"Vzz_1e21_V_per_m2": 9.47, "asymmetry": 0.58, "isotope": "17O", "quadrupole_coupling_size_MHz": 5.86, "highest_NQR_line_MHz": 1.66}, "O4": {"Vzz_1e21_V_per_m2": 9.39, "asymmetry": 0.7, "isotope": "17O", "quadrupole_coupling_size_MHz": 5.81, "highest_NQR_line_MHz": 1.62}, "O5": {"Vzz_1e21_V_per_m2": 9.39, "asymmetry": 0.64, "isotope": "17O", "quadrupole_coupling_size_MHz": 5.81, "highest_NQR_line_MHz": 1.63}, "O6": {"Vzz_1e21_V_per_m2": 9.64, "asymmetry": 0.39, "isotope": "17O", "quadrupole_coupling_size_MHz": 5.97, "highest_NQR_line_MHz": 1.74}, "O7": {"Vzz_1e21_V_per_m2": 13.6, "asymmetry": 0.47, "isotope": "17O", "quadrupole_coupling_size_MHz": 8.43, "highest_NQR_line_MHz": 2.43}}}, "structure": {"cell": {"a": 4.908, "b": 8.637, "c": 7.219, "beta": 110}, "sites": [["Li", "2a", 0.1867, 0, 0.1589], ["Tl", "2a", 0.2149, 0.3543, 0.2385], ["P", "2a", 0.1887, 0.0644, 0.5753], ["P", "2a", 0.4103, 0.6737, 0.0384], ["O", "2a", 0.0962, 0.5528, 0.3865], ["O", "2a", 0.1503, 0.1347, 0.3744], ["O", "2a", 0.2283, 0.5268, 0.0057], ["O", "2a", 0.227, 0.8207, 0.0046], ["O", "2a", 0.3321, 0.9063, 0.5943], ["O", "2a", 0.383, 0.1687, 0.0772], ["O", "2a", 0.3974, 0.184, 0.7308]], "relaxed_in": "r²SCAN", "starting_structure": "a guess, made by putting other elements into another crystal's structure, and relaxing or resizing it with learned potentials"}, "ground_state": {"method": "r²SCAN", "program": "dft", "energy_above_hull_meV_per_atom": 0, "magnetic_order": "none"}, "notes_on_the_results": {"notes": ["Where the asymmetry is near 1, Vzz's sign and axis say little."]}, "run_times": {"this_property": ["r²SCAN single point with electric field gradients (22 atoms, 144 k-points): 7 s on 16 vCPUs (AMD EPYC)."]}}